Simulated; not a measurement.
{"formula": "BaRuO3", "space_group": "R-3m", "property": "orbital make-up of the electronic states", "method": {"name": "r²SCAN, with Löwdin's projections of the states", "program": "our DFT code", "known_error": "In our tests on 61 crystals, our DFT code and VASP agreed within 0.05 eV on a centre and 1 point on a share nine times in ten, but another choice of orbitals often changes a share by 10 to 60% of itself, and typically moves a centre by 0.1 eV, or by 0.3 for an early metal's d and 0.7 for a metal's p."}, "notes": ["Our DFT code projects the states on free atoms' orbitals, made orthogonal by Löwdin's method, and our own script averages over energy, so counts and shares are approximate.", "A shell's centre is the mean energy of the middle 80% of its filled states, over all its element's atoms, and its marks are the means around their 10% and 90% points. Its count includes its share of the bonds, so a formally empty shell has one too.", "What a shell has below the lowest energy that is counted, as in the 2s bands of N, O and F, is left out, so its count can be short.", "Energies are from the valence-band top, and states are counted down to −12 eV, or −17 for Ba 5p. A shell may have gaps between its marks, so its centre is a mean and needn't be a level. Weight in a distant band can pull a mark far out, and the centre too.", "The shares of the highest filled and the lowest empty state are means over any states that are degenerate with them. Those within 0.3 eV can differ, since a flatter band nearby can outweigh that state.", "The rest of the states lies in shells that aren't named, such as most elements' outer s, or in no orbital, as between the atoms. Most metals' empty p shells aren't projected on, so their neighbours' counts and shares take in part of that weight.", "The empty d shell of Ba is projected on for the shares, and not for the counts.", "The d shell of Ba is wide enough to take in part of the neighbours' states, so its weight in the filled states can be too high.", "These states are calculated without spin–orbit coupling, which would split Ba 5p.", "The remaining notes are on the crystal's structure and ground state.", "A real form can lie above another if it is made at high pressure or temperature. DFT can also misrank two forms, as r²SCAN puts rutile above anatase, and hcp Co above bcc.", "r²SCAN can choose the wrong magnetic order, or give one to a crystal that really has none."], "caution": "The crystal's structure or ground state is in some doubt; see the notes after the results.", "structure": {"cell": {"a": 5.755, "c": 21.702}, "sites": [["Ba", "3a", 0, 0, 0], ["Ba", "6c", 0, 0, 0.2191], ["Ru", "3b", 0, 0, 0.5], ["Ru", "6c", 0, 0, 0.3837], ["O", "9e", 0.5, 0, 0], ["O", "18h", 0.1554, 0.8446, 0.5598]], "relaxed_in": "r²SCAN", "starting_structure": "a calculated one from the Materials Project"}, "values": {"filled_shells": {"Ba 5p": {"electrons_per_atom": 5.9, "centre_eV": -12.33, "lower_mark_eV": -12.6, "upper_mark_eV": -11.2}, "Ru 4d": {"electrons_per_atom": 5.9, "centre_eV": -3.82, "lower_mark_eV": -6.9, "upper_mark_eV": -0.2}, "O 2p": {"electrons_per_atom": 4.9, "centre_eV": -4.05, "lower_mark_eV": -6.5, "upper_mark_eV": -1.7}}, "shares_within_0.3_eV_of_the_valence_band_top_percent": {"Ru 4d": 65, "O 2p": 31, "Ba 5d": 2, "the rest": 2}, "shares_within_0.3_eV_of_the_conduction_band_bottom_percent": {"Ru 4d": 60, "O 2p": 34, "Ba 5d": 3, "the rest": 3}, "shares_of_the_highest_filled_state_percent": {"Ru 4d": 57, "O 2p": 38, "the rest": 4}, "shares_of_the_lowest_empty_state_percent": {"Ru 4d": 65, "O 2p": 27, "Ba 5d": 5, "the rest": 3}}, "ground_state": {"method": "r²SCAN", "program": "our DFT code", "energy_above_hull_meV_per_atom": 6, "magnetic_order": "antiferromagnetic"}, "notes_on_the_results": {"notes": ["The highest energy at which Ba 5p holds most of the states is −11.95 eV, and the next band begins 4.65 eV above that.", "The remaining notes are on the crystal's structure and ground state.", "The crystal lies 6 meV per atom above another structure of this formula, one from the Materials Project in space group P6_3/mmc.", "Without a U, the gap in r²SCAN of a compound with moments on an open d shell can be several times too narrow.", "The ground state leaves out spin–orbit coupling, which is strong on Ru, and can change or remove the moments, and with them the order and any gap."]}, "run_times": {"this_property": ["Our DFT code, r²SCAN single point with density of states, 2 runs (15 atoms, 6×6×6 k-mesh, 12×12×12 k-mesh for the density of states, spin-polarised): 50 to 58 s each on 16 vCPUs (AMD EPYC).", "Of these, the runs added for the analysis of the shells used 13 vCPU-minutes.", "Of these, the runs added for the analysis of the band edges used 15 vCPU-minutes."]}}